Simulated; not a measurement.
{"formula": "SrPd3Al5", "space_group": "Cmcm", "property": "electric field gradients and quadrupole couplings", "method": {"name": "r²SCAN", "program": "our DFT code", "known_error": "In our tests on 74 crystals, 83 quadrupole couplings of various elements lay typically 10% from the measured ones, and within 25% four times in five, though small ones can be far off."}, "notes": ["The gradients are for atoms at rest. Vzz is the tensor's principal value of largest size. A coupling is the size of eQVzz/h, for the isotope's tabulated quadrupole moment Q (Stone, IAEA, INDC(NDS)-0833, 2021). A site's number counts its element's sites in the structure's order."], "caution": "Some of these results are doubtful; see the notes after them.", "values": {"sites": {"Sr": {"Vzz_1e21_V_per_m2": 1.49, "asymmetry": 0.31, "isotope": "87Sr", "quadrupole_coupling_size_MHz": 11.0, "highest_NQR_line_MHz": 1.81}, "Pd1": {"Vzz_1e21_V_per_m2": 5.12, "asymmetry": 0.18, "isotope": "105Pd", "quadrupole_coupling_size_MHz": 81.6, "highest_NQR_line_MHz": 24.3}, "Pd2": {"Vzz_1e21_V_per_m2": 3.76, "asymmetry": 0.99, "isotope": "105Pd", "quadrupole_coupling_size_MHz": 59.9, "highest_NQR_line_MHz": 15.9}, "Al1": {"Vzz_1e21_V_per_m2": 4.44, "asymmetry": 0.28, "Vzz_axis": "at 87° to its shortest bond (to Pd)", "isotope": "27Al", "quadrupole_coupling_size_MHz": 15.7, "highest_NQR_line_MHz": 4.65}, "Al2": {"Vzz_1e21_V_per_m2": -1.98, "asymmetry": 0.32, "Vzz_axis": "along b (towards a neighbouring Pd)", "isotope": "27Al", "quadrupole_coupling_size_MHz": 7.03, "highest_NQR_line_MHz": 2.07}, "Al3": {"Vzz_1e21_V_per_m2": -2.0, "asymmetry": 0.44, "Vzz_axis": "at 32° to its shortest bond (to Pd)", "isotope": "27Al", "quadrupole_coupling_size_MHz": 7.11, "highest_NQR_line_MHz": 2.06}}}, "structure": {"cell": {"a": 4.138, "b": 12.869, "c": 12.722}, "sites": [["Sr", "4c", 0, 0.1598, 0.25], ["Pd", "4c", 0, 0.8748, 0.25], ["Pd", "8f", 0, 0.3925, 0.5405], ["Al", "4a", 0, 0, 0], ["Al", "8f", 0, 0.2011, 0.5594], ["Al", "8f", 0, 0.4374, 0.1485]], "relaxed_in": "r²SCAN", "starting_structure": "a calculated one from the Alexandria database"}, "ground_state": {"method": "r²SCAN", "program": "our DFT code", "energy_above_hull_meV_per_atom": 29, "magnetic_order": "none"}, "notes_on_the_results": {"notes": ["By Löwdin's projections, Al1's p orbital along the axis of Vzz holds 0.58 electrons, and the two across it 0.80 each on average; Al2's p orbital along the axis of Vzz holds 0.80 electrons, and the two across it 0.72 each on average; Al3's p orbital along the axis of Vzz holds 0.79 electrons, and the two across it 0.73 each on average. These counts move charge from anions to cations, so they compare only between sites with like neighbours, and to about 0.03 electron. In our tests such counts followed large changes of a gradient, but not always those of about 10%.", "The gradient at Pd1 and Pd2 is what is left of large parts that cancel. In our repeats of gradients over 0.3 × 10²¹ V/m² that passed our other checks, our DFT code's and VASP's sizes differed by over a quarter at 3 of 36 sites of Pd and 12 of 55 of Pt.", "At Sr, Pd1 and Pd2, a coarser mesh of k-points may change the gradient by up to a quarter, or by 0.04 × 10²¹ V/m² where it is small.", "Where the asymmetry is near 1, Vzz's sign and axis say little."]}, "run_times": {"this_property": ["Our DFT code, r²SCAN single point with electric field gradients, 2 runs (18 atoms): 6 s (288 k-points) and 18 s (576 k-points) on 16 vCPUs (AMD EPYC).", "Our DFT code, r²SCAN single point (18 atoms, 288 k-points): 18 s on 16 vCPUs (AMD EPYC).", "Together these used 11 vCPU-minutes."]}}